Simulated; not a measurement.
{"formula": "Co3Sb4O6F6", "space_group": "R3", "property": "surface energy and band edges", "of": {"face": "(1 0 -1 1)", "terminations": ["F (out of OF), with F at 0.97 Å beneath it as cut", "Sb, with O (out of OF) at 0.32 Å and OF at 0.54 Å beneath it as cut"]}, "method": {"name": "r²SCAN+U (U = 2.3 eV on Co) on a slab, with HSE06 for the band edges that are marked so", "program": "dft", "known_error": "Magnets with a gap are untested, and on ten faces of other crystals ionisation energies were on average 0.8 eV too low in r²SCAN and 0.4 eV off in HSE06, and up to 1.7 and 1.1 too low. No slab in those tests had a U."}, "notes": ["The slab was started in the crystal's magnetic order, and no other was tried at the face.", "The moments are sizes, for each element's outermost atoms, however deep those lie. Each is within a sphere whose radius is about 0.4 of its atom's shortest bond, so a change in that bond at the face changes the value by that alone.", "The cut isn't flat, but goes round some atoms.", "The cut breaks 4.2 Co–F (2.05 to 2.09 Å) and 4.2 Co–O (2.05 Å) bonds per nm², for the two new faces together.", "The slab's two sides differ, so its energy and stress are their means, and any pair of numbers is in the order of the terminations.", "The slab is bare and stoichiometric. A learned potential (PET-OMat) chose its cut and starting positions, from which r²SCAN+U relaxed it, with its middle held. A reconstruction may have been missed.", "The values leave out spin–orbit coupling.", "The remaining notes are on the crystal's structure and ground state.", "In our tests on oxides, the gap in r²SCAN with a U missed measured ones by 0.5 eV on average, and was about as often too wide as too narrow.", "r²SCAN+U can choose the wrong magnetic order, or give one to a crystal that really has none.", "With a U, an order of the d orbitals can distort a crystal far more than it really does."], "caution": "Some of these results are doubtful; see the notes after them.", "values": {"mean_surface_energy_J_per_m2": 0.59, "ionisation_energy_eV": [6.68, 5.73], "electron_affinity_eV": [3.73, 2.78], "ionisation_energy_hse06_eV": [7.15, 6.16], "electron_affinity_hse06_eV": [3.48, 2.49], "mean_tensile_surface_stress_averaged_over_directions_N_per_m": 0.4, "outer_atoms_move_out_from_slab_middle_A": [{"F": -0.45}, {"Sb": -0.05}], "moment_within_spheres_of_topmost_atoms_μB": [{"Co": 2.54}, {"Co": 2.57}], "their_moment_within_spheres_in_the_crystal_μB": [{"Co": 2.63}, {"Co": 2.63}]}, "structure": {"cell": {"a": 11.527, "c": 7.123}, "sites": [["Co", "9b", 0.0004, 0.5031, 0], ["Sb", "3a", 0, 0, 0.3226], ["Sb", "9b", 0.0954, 0.2143, 0.8965], ["O", "9b", 0.0667, 0.1656, 0.1686], ["O", "9b", 0.1666, 0.0928, 0.8364], ["F", "9b", 0.0161, 0.2552, 0.533], ["F", "9b", 0.0934, 0.6853, 0.1306]], "relaxed_in": "r²SCAN+U (U = 2.3 eV on Co)", "starting_structure": "a measured one from the Crystallography Open Database", "slab": {"atoms": 114, "thickness_A": 17.4, "surface_cell": {"a": 8.18, "b": 11.53, "gamma": 90.0}}}, "ground_state": {"method": "r²SCAN+U", "program": "dft", "energy_above_hull_meV_per_atom": 0, "magnetic_order": "antiferromagnetic"}, "notes_on_the_results": {"notes": ["In HSE06 the crystal and the slab may have their open shells in different states, so its band edges are less sure.", "In the slab's middle, the orbitals that have a U started from the crystal's own filling. Near its faces they went on from a thinner slab's, which had started from that too. The free atoms were slightly shaken. Some or all of the outer Co ions ended in another filling than the crystal's. The outer ions' other fillings weren't searched, and one may lie lower.", "The remaining notes are on the crystal's structure and ground state.", "The crystal's relaxation began in space group I-43m with 19 atoms in the primitive cell, and didn't keep that symmetry."]}, "run_times": {"this_property": ["The learned potential PET-OMat, first guess at the structure, which DFT may not use (38 atoms): 12 s on 4 vCPUs (AMD EPYC).", "The learned potential PET-OMat, screening and relaxations of candidate slabs, 4 runs: from 3.0 min (at most 96 atoms, 1 face) to 13 min (at most 200 atoms, 10 faces) on 16 vCPUs (AMD EPYC), summing to 23 min.", "r²SCAN+U single point, 12 runs (spin-polarised): from 40 s (38 atoms, 3×3×3 k-mesh) to 22 min (114 atoms, 9 k-points, cell with vacuum) on 16 vCPUs, summing to 48 min.", "r²SCAN+U single point (114 atoms, 6 k-points, spin-polarised, cell with vacuum): 8.5 min on 32 vCPUs (AMD EPYC).", "r²SCAN+U relaxation in a fixed cell, 8 runs (spin-polarised): from 2.1 min (38 atoms, 30 k-points, 6 steps) to 11 min (76 atoms, 4 k-points, cell with vacuum, 11 steps) on 16 vCPUs, summing to 46 min.", "r²SCAN+U single point with band energies, 3 runs (spin-polarised): from 30 s (38 atoms, 3×3×3 k-mesh, bands at 1 k-point) to 9.3 min (114 atoms, 6 k-points, bands at 17 k-points, cell with vacuum) on 16 vCPUs (AMD EPYC), summing to 19 min.", "HSE06 single point (38 atoms, 3×3×3 k-mesh, spin-polarised): 3.4 min on 16 vCPUs (AMD EPYC).", "HSE06 single point, 2 runs (76 atoms, 4 k-points, spin-polarised, cell with vacuum): 3.7 to 6.6 h each on 32 vCPUs (AMD EPYC).", "Together these used 372 vCPU-hours.", "These runs were for 3 cuts of its faces together."]}}